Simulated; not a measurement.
{"step": "SiH2C(CH3)(NCH3)2* → Me-amd* + SiH2*", "abbreviations": {"Me-amd": "N,N'-dimethylacetamidinate, C4H9N2"}, "face": "NiSi(010)", "about": "Part of a network of reactions for the thermal atomic layer deposition of NiSi on itself. The slab was cut from the crystal at rev-vdW-DF2's lattice (a = 5.156, b = 3.364, c = 5.600 Å), and is 6.7 Å thick, with its lowest 40% of atoms held and Ni and Si outermost. In rev-vdW-DF2 its surface energy is 16% above that of the lowest face that was tried, (111), at chemical potentials midway between those of the film's equilibria with its two neighbouring solids. In rev-vdW-DF2's tests of this slab with Cl, CO and an adatom, a finer k-mesh than the energies' moved an energy of adsorption by up to 0.01 eV (0.9%), a wider cell (where the site was the same) by 0.05 eV (3.9%), and more held layers by 0.03 eV (2.3%), where the percentages are of those energies' mean size. Large adsorbates in the wide cell also shift the top atoms sideways, by up to 0.5 Å, which those tests don't cover. ", "method": "Plane-wave PAW DFT in our DFT code. rev-vdW-DF2 made the structures and vibrations, from starts that learned potentials proposed, and r²SCAN+rVV10, optB88-vdW and RPBE are single points on those structures. optB88-vdW is close kin to rev-vdW-DF2, so their agreement shows little, and RPBE has no dispersion, so it binds large fragments too weakly. A star marks what is adsorbed. Each fragment is alone in its cell on a clean face, where a film that grows is crowded and rough. Energies are electronic, with no zero-point energy unless they say so. The slab is Ni40Si40, with its lowest 32 atoms held, in a cell of 1.16 nm² by 25 Å, with a dipole correction. Its k-mesh is 2×2 shifted for structures and 3×3 shifted for energies, which are extrapolated from a Gaussian smearing of 0.2 eV. Each energy had a search for lower electronic states. rev-vdW-DF2's also tested for a magnet, and the other methods have spin only where it found one. Wavenumbers are with the slab held still, so by the reduced mass the stretch of a bond to one of its atoms is too low, by up to about half where that atom is much the lighter. Reactants and products are each at their lowest found, and apart, from runs that aren't among those timed here. Atoms count as bonded within 1.22 times the sum of their covalent radii plus 0.1 Å, and hollows of different stacking aren't told apart.", "search": "The learned potential PET-MAD began 18 scans and 40 guesses with the bonds half made, and refined the lowest, which it also tried at 24 other places. Another learned potential climbed from 32 copies of the lowest tops. DFT tried 2 of the lowest paths, and a lower one may exist. Moves between sites and conformers are taken to be faster than the step. One calculator jumped between all these structures, which is the likely cause of any warning on its trajectory's energy.", "known_errors": ["Against 15 barriers of small molecules on Ru, Rh, Ir and NiAl, derived from measurements (three are those of functionals that match molecular beams, one of them RPBE), the mean absolute error was 0.41 eV (46% of the mean size) in rev-vdW-DF2, 0.50 (55%) in r²SCAN+rVV10, 0.35 (39%) in optB88-vdW and 0.16 (18%) in RPBE. On average rev-vdW-DF2 put the 7 from the gas 0.56 eV (77%) too low, the 5 splittings on the surface 0.29 eV (31%) too low and the 3 recombinations 0.28 eV (22%) too high. In rev-vdW-DF2, 29 differences between them of over 0.2 eV (0.87 on average) were 58% off, and 86% had the right sign. So rev-vdW-DF2 missed our pass mark (0.2 eV and 25%, with differences under 50% off and 85% right in sign). RPBE met it. Trends between faces are barely tested. No measured case had a halogen, a precursor or a large ligand, or was on Mo or a silicide.", "A random 162 steps were searched again on PET-MAD alone, about three times as hard and from another seed. In rev-vdW-DF2 its top was over 0.1 eV lower (about 14% of a typical barrier) in 24, and that much higher in 11. Only 10 of the lower ones were converged saddles that lead to the products, and those were at most 0.5 eV lower.", "As a test of the program alone, VASP made r²SCAN+rVV10 single points on the same structures for 1099 steps of smaller fragments without spin. Its barriers differed from our DFT code's by a mean 0.004 eV (0.6% of their mean size), and by at most 0.03."], "outcome": "The top is a saddle that was converged on DFT's forces, with a negative curvature along its mode. DFT relaxations from its two sides gave the structures before and after it. Those could stop at 0.05 eV/Å, so either may be a shelf and no true minimum.", "top_above_the_reactants_eV": {"rev-vdW-DF2": 0.33, "r²SCAN+rVV10": 0.37, "optB88-vdW": 0.33, "RPBE": 0.23, "range": "0.14 eV, 44% of their mean size (0.04 eV without RPBE)"}, "reaction_energy_eV": {"rev-vdW-DF2": -0.87, "r²SCAN+rVV10": -1.06, "optB88-vdW": -0.87, "RPBE": -1.24, "range": "0.37 eV, 37% of their mean size (0.19 eV without RPBE)", "signs": "agree"}, "rates": {"about": "By transition-state theory, at kT/h over the highest in free energy of the top and the two sides, with no tunnelling, diffusion or count of equivalent paths. Where two fragments meet, a constant is per site, and is to be multiplied by both coverages. The adsorbate's atoms vibrate harmonically on a rigid slab, with imaginary modes and those under 50 cm⁻¹ raised to that, which understates the entropy of what is loosely bound.", "°C": [200, 300, 400], "forward": {"rev-vdW-DF2_zero_point_change_to_the_top_eV": -0.02, "rev-vdW-DF2_prefactor_over_the_top_at_300_°C_per_s": "1.0e+13", "log10_rate_constant_per_s": {"rev-vdW-DF2": [9.7, 10.3, 10.7], "r²SCAN+rVV10": [9.2, 9.9, 10.4], "optB88-vdW": [9.6, 10.2, 10.7], "RPBE": [10.7, 11.2, 11.5], "range": [1.5, 1.3, 1.1], "range_without_RPBE": [0.5, 0.4, 0.3]}}, "backward": {"rev-vdW-DF2_zero_point_change_to_the_top_eV": -0.04, "rev-vdW-DF2_prefactor_over_the_top_at_300_°C_per_s": "1.0e+12", "log10_rate_constant_per_s": {"rev-vdW-DF2": [-0.3, 1.9, 3.4], "r²SCAN+rVV10": [-2.8, -0.2, 1.6], "optB88-vdW": [-0.3, 1.8, 3.3], "RPBE": [-3.2, -0.5, 1.4], "range": [2.9, 2.4, 2.0], "range_without_RPBE": [2.5, 2.1, 1.8]}}}, "in_rev-vdW-DF2": {"apart": {"SiH2C(CH3)(NCH3)2*": "N to 1 Si (×2); Si to 2 Ni; H to 1 Ni", "Me-amd*": "N to 1 Si (×2)", "SiH2*": "Si to 1 Ni and 2 Si; H to 1 Ni"}, "along_the_path": {"before": {"eV_against_the_top_on_the_structures_mesh": -0.17, "parting_C6–Si11_Å": 2.03, "bonded": "N to 1 Si (×2); Si to 2 Ni; H to 1 Ni"}, "top": {"eV_against_the_top_on_the_structures_mesh": 0.0, "parting_C6–Si11_Å": 2.5, "bonded": "N to 1 Si (×2); Si to 2 Ni and 1 Si; H to 1 Ni"}, "after": {"eV_against_the_top_on_the_structures_mesh": -0.9, "parting_C6–Si11_Å": 4.06, "bonded": "N to 1 Si (×2); Si to 2 Ni and 1 Si; H to 1 Ni"}}, "at_the_top": {"bonds_to_the_slab_Å": {"N5–Si(s)": [1.79], "Si11–Ni(s)": [2.26, 2.4], "Si11–Si(s)": [2.69], "H12–Ni(s)": [1.71], "N14–Si(s)": [1.81]}, "own_bonds_Å": {"C1–N5": 1.46, "N5–C6": 1.39, "C6–C7": 1.52, "Si11–H12": 1.63, "Si11–H13": 1.51, "C6–N14": 1.4, "N14–C15": 1.47}, "bader_charge_e": -1.14, "bader_charges_e": {"C1": 0.31, "N5": -1.39, "C6": 0.7, "C7": 0.03, "Si11": 1.29, "N14": -1.37, "C15": 0.31}, "work_function_eV": {"clean": 5.01, "with_it": 3.97}, "d_band_centre_of_the_bonded_atoms_when_clean_eV": -1.77, "largest_move_of_a_slab_atom_Å": 0.16, "wavenumbers_cm-1": "226i 94 103 128 134 191 232 254 268 274 276 286 318 361 390 434 457 482 494 504 643 660 788 953 990 1021 1074 1079 1092 1117 1117 1153 1271 1278 1356 1392 1400 1413 1420 1431 1437 1450 1468 1490 2021 2874 2894 2902 2959 2964 2984 3000 3043 3074", "structure_Å": "C1 0.00 0.00 2.46; H2 -0.61 -0.67 1.84; H3 -0.55 0.15 3.40; H4 0.97 -0.50 2.67; N5 0.20 1.26 1.74; C6 1.03 2.20 2.35; C7 1.08 2.14 3.87; H8 1.25 1.13 4.23; H9 0.11 2.50 4.29; H10 1.88 2.77 4.27; Si11 3.35 1.43 1.85; H12 3.81 2.98 1.70; H13 4.29 1.06 2.98; N14 1.11 3.46 1.77; C15 1.53 4.57 2.65; H16 0.83 4.70 3.48; H17 1.54 5.50 2.06; H18 2.55 4.42 3.04; Si(s) -0.44 1.29 0.07; Si(s) 5.27 1.09 0.00; Ni(s) 3.08 0.29 -0.08; Ni(s) 3.78 2.88 0.00; Si(s) 1.57 3.75 0.04"}}, "run_times": ["a search for a fragment's poses with the learned potential PET-MAD (98 atoms): 699 s on 16 vCPUs (AMD EPYC).", "a search for a step's saddles with the learned potential PET-MAD (98 atoms): 812 s on 16 vCPUs (Intel Xeon).", "rev-vdW-DF2 search for a saddle and its ends in our DFT code, with the learned potential PET-MAD choosing the steps (98 atoms): 987 s on 16 vCPUs (Intel Xeon).", "rev-vdW-DF2 relaxation of a slab in our DFT code (80 atoms): 40 s on 16 vCPUs (Intel Xeon).", "rev-vdW-DF2 single point on a slab in our DFT code, with a search for lower electronic states, 3 runs (80 to 98 atoms): 38 to 545 s each on 16 vCPUs (Intel Xeon).", "r²SCAN+rVV10 single point on a slab in our DFT code, with a search for lower electronic states, 2 runs (80 to 98 atoms): 145 to 477 s each on 16 vCPUs (AMD EPYC, Intel Xeon).", "optB88-vdW single point on a slab in our DFT code, with a search for lower electronic states, 2 runs (80 to 98 atoms): 35 to 112 s each on 16 vCPUs (AMD EPYC, Intel Xeon).", "RPBE single point on a slab in our DFT code, with a search for lower electronic states, 2 runs (80 to 98 atoms): 28 to 64 s each on 16 vCPUs (AMD EPYC).", "searches for saddles and their ends with a learned potential, and not DFT (98 atoms): 22 s on one shared H100.", "rev-vdW-DF2 force constants of an adsorbate by finite differences in our DFT code, 3 runs (98 atoms): 1,079 to 2,012 s each on 16 vCPUs (AMD EPYC, Intel Xeon)."]}